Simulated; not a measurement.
{"capacitor": "A film of tetragonal (P4mm) BaTiO₃ (001), 25 cation planes thick, ending in BaO, at the polar bulk's lattice, between Pt(001) electrodes", "model": "It's a periodic stack at 0 K, which starts as one domain with abrupt, coherent interfaces, though the search may move their outermost anions. One slab of the electrode joins the film's top to the next image's bottom, which shorts the capacitor. The cell's area is 15.7 Å², each plane has 1 of the film's cations, and the electrodes are strained onto it. All but three planes at each face of the film move sideways as one, so in its middle the octahedra can't tilt, nor the film polarise in its plane. Each electrode is centred on the fourfold axis of a simple perovskite's cell, and the stack is held to whatever symmetry it has.", "method": "Plane-wave PAW DFT in VASP 6.6.1 at 520 eV, with 6 irreducible k-points, Gaussian smearing of 0.15 eV and no spin. For each face the learned potential PET-MAD proposed structures, from the registries that keep a simple perovskite's fourfold axis, at one orientation of the electrode. Where it found several low ones, they were ranked by three DFT steps each, in a film of 9 cation planes whose middle was held as in the bulk. The whole stack's atoms and its third cell vector were then relaxed in r²SCAN+rVV10, with PET-MAD proposing the steps. Every other method is a single point on that structure. A barrier is the distance from the Fermi level to the film's band edge, extrapolated to its outermost cations along the straight line of the electrostatic potential at its middle's atoms, whose slope is the field. In a polar (001) fluorite that line is fitted with a tail from each face, which falls to 31% a plane, so its field is the one that the middle would have without the faces' distortions. r²SCAN+rVV10's edges are those of a crystal that repeats the film's middle, on a Γ-centred mesh and without spin–orbit coupling. Each other method's edges are those, moved by its difference from r²SCAN+rVV10 in the bulk. r²SCAN+rVV10, PBEsol, LDA and RPBE, whose gaps are too small, are each self-consistent in the whole stack, as is TASK, whose gap is wider. The values with HSE06's edges keep r²SCAN+rVV10's potential and Fermi level in the stack. The polarisation is the Berry phase of the crystal that repeats the middle, and the displacement field adds the electrons' response to the film's field, by PBEsol's optical permittivity. A layer's offset is null where it lacks a fifth or more of the bulk's anions. A contact is a pair within 1.2 times the sum of its covalent radii, and isn't a bond where anions lie between two metals.", "known_errors": "These ideal interfaces miss our marks against measured ones, which are rough, oxidised and full of defects. Our 52 barriers with HSE06's edges are a mean of 0.6 eV (28%) off, counting three that we couldn't calculate as wholly wrong, and their changes between electrodes 0.47 eV (94%), with 71% of signs right. In GaN the Fermi level always came out too near the valence band, by up to 1.2 eV. In our own tests, HSE06 in the whole stack differed from its edges alone by a mean of 0.15 eV, and by up to 0.7 (25%). An electrode twice as thick moved two stacks' barriers by up to 0.07 eV (3%), and Quantum ESPRESSO matched VASP's PBEsol barriers to a mean of 0.01 eV (under 1%). The barriers' changes on switching also miss our mark. Eight are a mean of 0.7 eV (130%) from measured ones, which is worse than guessing no change. SrRuO₃'s screening length on BaTiO₃ is 2.1 and 3.4 times two measured ones. An electrode twice as thick moved two stacks' changes by 0.05 eV (14 and 10%). Faces of nearly the same energy can have very different barriers, and the search can miss a lower one. Between HfO₂, Hf₀.₅Zr₀.₅O₂ and ZrO₂ on one electrode, beyond the usual shift between those films, 30% of the barriers differed by over 0.25 eV (14% of their mean), and the worst by 2.5 eV, which can reverse the change on switching. So such a difference may come from the face that was found, and not from the film or electrode.", "numerical_checks": "The relaxation took 7 DFT points, and left a largest force of 0.018 eV/Å. A single point with spin ended with no moment over 0.05 µB. A finer k-mesh moves PBEsol's barriers by up to 0.040 eV (2.2% of its gap), and the voltage across the film from 0.439 to 0.480 V (by 10%).", "the_film's_bulk": {"lattice": "stress-free", "atoms_in_its_cell": 5, "that_cell's_r²SCAN+rVV10_edges_A": [3.965, 3.965, 4.061], "angles_deg": [90.0, 90.0, 90.0], "gaps_eV": {"r²SCAN+rVV10": 2.23, "PBEsol": 1.83, "LDA": 1.78, "RPBE": 1.91, "TASK": 2.62, "HSE06": 3.33}, "the_polar_phase's_r²SCAN+rVV10_polarisation_across_the_film_uC_per_cm2": 34.4, "its_PBEsol_optical_permittivity": 5.65}, "the_electrodes": {"crystal": "fcc Pt", "face": "Pt(001)", "r²SCAN+rVV10_bulk_a_b_c_A": [3.935, 3.935, 3.935], "principal_strains_to_fit_the_film_percent": [0.8, 0.8], "atomic_planes": 5, "atoms_in_its_first_plane": {"Pt": 2}}, "on_switching": {"about": "The downward state is the upward one inverted. Each electrode keeps one registry in both polarities, but its bonding can change. The effective screening length is ε₀ times the barrier's change over the displacement field's, and is negative where that bonding outweighs the imperfect screening.", "either_electrode": {"electron_barrier_with_the_polarisation_pointing_away_less_towards_it_eV": {"r²SCAN+rVV10": -0.48, "PBEsol": -0.44, "LDA": -0.39, "RPBE": -0.43, "TASK": -0.55, "the_methods_agree_in_sign": "yes", "PBEsol_on_a_finer_k-mesh": -0.48}, "r²SCAN+rVV10_effective_screening_length_A": -0.056}}, "polarised_upwards": {"outcome": "It stays polar, with 109% of the bulk's polarisation across its middle.", "between_the_outermost_cation_planes_A": 48.82, "barriers_at_the_bottom_and_top_eV": {"HSE06's edges on r²SCAN+rVV10's line-up": {"for_electrons": [0.99, 1.46], "for_holes": [2.35, 1.88]}, "r²SCAN+rVV10": {"for_electrons": [0.6, 1.07], "for_holes": [1.64, 1.16]}, "PBEsol": {"for_electrons": [0.46, 0.9], "for_holes": [1.37, 0.93]}, "LDA": {"for_electrons": [0.42, 0.81], "for_holes": [1.36, 0.98]}, "RPBE": {"for_electrons": [0.5, 0.93], "for_holes": [1.42, 0.98]}, "TASK": {"for_electrons": [0.75, 1.31], "for_holes": [1.88, 1.32]}, "PBEsol_on_a_finer_k-mesh": {"for_electrons": [0.46, 0.94], "for_holes": [1.37, 0.89]}}, "upward_field_in_the_film_MV_per_cm": {"r²SCAN+rVV10": 1.0, "PBEsol": 0.9, "LDA": 0.8, "RPBE": 0.9, "TASK": 1.1}, "r²SCAN+rVV10_in_the_middle": {"upward_polarisation_of_its_structure_at_no_field_uC_per_cm2": 37.3, "upward_displacement_field_uC_per_cm2": 37.8, "strain_across_the_film_percent": 0.3}, "r²SCAN+rVV10_cation_planes_from_the_bottom": {"height_A": [0.0, 2.0, 3.98, 6.09, 8.06, 10.17, 12.14, 14.25, 16.21, 18.32, 20.29, 22.39, 24.36, 26.47, 28.44, 30.54, 32.51, 34.62, 36.58, 38.69, 40.66, 42.76, 44.74, 46.86, 48.82], "cations'_offset_above_their_layer's_anions_A": [0.34, 0.12, 0.16, 0.15, 0.15, 0.16, 0.14, 0.16, 0.14, 0.15, 0.14, 0.15, 0.14, 0.16, 0.14, 0.15, 0.14, 0.15, 0.14, 0.15, 0.14, 0.15, 0.15, 0.14, 0.17], "that_offset_in_the_bulk_A": [0.13, 0.14, 0.13, 0.14, 0.13, 0.14, 0.13, 0.14, 0.13, 0.14, 0.13, 0.14, 0.13, 0.14, 0.13, 0.14, 0.13, 0.14, 0.13, 0.14, 0.13, 0.14, 0.13, 0.14, 0.13], "states_at_the_Fermi_level_per_eV_and_cation": [0.013, 0.025, 0.00031, 0.0017, 1.2e-05, 0.00013, 8.3e-07, 8.9e-06, 5.7e-08, 6.2e-07, 4e-09, 4.8e-08, 4e-10, 1.6e-08, 2.5e-10, 1.3e-07, 2.1e-09, 1.8e-06, 4.1e-08, 2.6e-05, 1.5e-06, 0.00041, 0.00013, 0.0067, 0.019], "cations'_mean_Bader_charge_e": [1.5, 2.27, 1.57, 2.28, 1.56, 2.28, 1.56, 2.28, 1.56, 2.28, 1.56, 2.28, 1.56, 2.28, 1.56, 2.28, 1.56, 2.28, 1.56, 2.28, 1.56, 2.28, 1.57, 2.27, 1.54]}, "r²SCAN+rVV10_interfaces": {"bottom": {"outermost_cations_to_the_electrode's_first_plane_A": 2.67, "that_plane's_buckling_A": 0.45, "outermost_non-metals'_heights_beyond_those_cations_A": {"O": [0.34]}, "contacts_from_the_film_to_the_electrode": [{"pair": "O–Pt", "per_nm2": 6.4, "shortest_and_mean_A": [2.1, 2.1]}, {"pair": "Ba–Pt", "per_nm2": 31.8, "shortest_and_mean_A": [2.89, 3.55]}], "Bader_charge_of_the_electrode's_nearer_half_e_per_nm2": -0.03, "outermost_non-metals'_mean_Bader_charges_e": {"O": -1.18}, "search": "PET-MAD relaxed 4 structures, and DFT tried 2. In J/m² over the chosen one, as the mean of both polarities, they had 0.00, 0.37 in r²SCAN+rVV10, roughly, and 0.00, 0.12 on PET-MAD."}, "top": {"outermost_cations_to_the_electrode's_first_plane_A": 3.13, "that_plane's_buckling_A": 0.04, "outermost_non-metals'_heights_beyond_those_cations_A": {"O": [-0.17]}, "contacts_from_the_film_to_the_electrode": [{"pair": "Ba–Pt", "per_nm2": 31.8, "shortest_and_mean_A": [3.15, 3.98]}], "Bader_charge_of_the_electrode's_nearer_half_e_per_nm2": -1.74, "outermost_non-metals'_mean_Bader_charges_e": {"O": -1.23}, "search": "PET-MAD relaxed 4 structures, and DFT tried 2. In J/m² over the chosen one, as the mean of both polarities, they had 0.00, 0.37 in r²SCAN+rVV10, roughly, and 0.00, 0.12 on PET-MAD."}}, "r²SCAN+rVV10_structure": {"formula": "Ba13O37Ti12Pt10", "cell_A": [[3.965, 0.0, 0.0], [0.0, 3.965, 0.0], [0.0, 0.0, 62.39]], "atoms_x_y_z_A": "Pt 1.98 0.00 -4.66; Pt 3.97 1.98 -4.66; Pt 3.97 0.00 -2.89; Pt 1.98 1.98 -2.44; O 1.98 1.98 -0.34; Ba 3.97 3.97 0.00; O 1.98 3.97 1.87; O 3.97 1.98 1.87; Ti 1.98 1.98 2.00; O 1.98 1.98 3.82; Ba 0.00 3.97 3.98; O 1.98 0.00 5.93; O 0.00 1.98 5.93; Ti 1.98 1.98 6.09; O 1.98 1.98 7.91; Ba 0.00 0.00 8.06; O 1.98 0.00 10.01; O 0.00 1.98 10.01; Ti 1.98 1.98 10.17; O 1.98 1.98 11.99; Ba 0.00 0.00 12.14; O 1.98 0.00 14.09; O 0.00 1.98 14.09; Ti 1.98 1.98 14.25; O 1.98 1.98 16.07; Ba 0.00 0.00 16.21; O 1.98 3.97 18.16; O 0.00 1.98 18.16; Ti 1.98 1.98 18.32; O 1.98 1.98 20.14; Ba 0.00 0.00 20.29; O 1.98 0.00 22.24; O 0.00 1.98 22.24; Ti 1.98 1.98 22.39; O 1.98 1.98 24.22; Ba 0.00 0.00 24.36; O 1.98 0.00 26.32; O 0.00 1.98 26.32; Ti 1.98 1.98 26.47; O 1.98 1.98 28.30; Ba 0.00 0.00 28.44; O 1.98 0.00 30.39; O 0.00 1.98 30.39; Ti 1.98 1.98 30.54; O 1.98 1.98 32.37; Ba 0.00 0.00 32.51; O 1.98 0.00 34.46; O 0.00 1.98 34.46; Ti 1.98 1.98 34.62; O 1.98 1.98 36.44; Ba 0.00 0.00 36.58; O 1.98 0.00 38.54; O 0.00 1.98 38.54; Ti 1.98 1.98 38.69; O 1.98 1.98 40.52; Ba 0.00 0.00 40.66; O 1.98 0.00 42.61; O 0.00 1.98 42.61; Ti 1.98 1.98 42.76; O 1.98 1.98 44.59; Ba 0.00 0.00 44.74; O 1.98 0.00 46.71; O 3.97 1.98 46.71; Ti 1.98 1.98 46.86; O 1.98 1.98 48.65; Ba 0.00 3.97 48.82; Pt 1.98 1.98 51.93; Pt 0.00 0.00 51.97; Pt 1.98 0.00 53.86; Pt 0.00 1.98 53.86; Pt 1.98 1.98 55.78; Pt 3.97 0.00 55.81"}}, "run_times": ["r²SCAN+rVV10 relaxation of the film's bulk crystal in VASP (5 atoms): 494 s on 32 vCPUs (AMD EPYC).", "r²SCAN+rVV10, PBEsol, LDA, RPBE, TASK band edges of the film's bulk crystal in VASP (5 atoms): 51 s on 32 vCPUs (AMD EPYC).", "HSE06 band edges of the film's bulk crystal in VASP (5 atoms): 881 s on 32 vCPUs (AMD EPYC).", "r²SCAN+rVV10 Berry phases and PBEsol optical permittivity of the film's bulk crystal in VASP (5 atoms): 1,003 s on 32 vCPUs (AMD EPYC).", "r²SCAN+rVV10 relaxation of an electrode's bulk crystal in VASP (4 atoms): 309 s on 16 vCPUs (AMD EPYC).", "search for an interface's structure with the learned potential PET-MAD, 2 runs (27 atoms): 28 to 29 s each on 8 vCPUs (AMD EPYC).", "first relaxation of a capacitor with the learned potential PET-MAD, 3 runs (32 to 72 atoms): 14 to 55 s each on 8 vCPUs (AMD EPYC).", "r²SCAN+rVV10 relaxation of a capacitor in VASP, with steps from PET-MAD, 3 runs (32 to 72 atoms): 360 to 3,142 s each on 32 vCPUs (AMD EPYC, Intel Xeon).", "r²SCAN+rVV10 single point of a capacitor in VASP, with Bader charges by critic2 (72 atoms): 480 s on 32 vCPUs (AMD EPYC).", "PBEsol, LDA, RPBE single points of a capacitor in VASP (72 atoms): 557 s on 32 vCPUs (AMD EPYC).", "PBEsol single point of a capacitor in VASP (72 atoms): 443 s on 32 vCPUs (AMD EPYC).", "r²SCAN+rVV10 single point of a capacitor with spin in VASP (72 atoms): 2,412 s on 32 vCPUs (AMD EPYC).", "TASK single point of a capacitor in VASP (72 atoms): 521 s on 32 vCPUs (AMD EPYC).", "r²SCAN+rVV10 band edges and Berry phase of a crystal that repeats the film's middle in VASP (5 atoms): 129 s on 32 vCPUs (AMD EPYC)."]}